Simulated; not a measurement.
{"formula": "Tl2CeSe2Cl2", "space_group": "I4/mmm", "property": "orbital make-up of the electronic states", "method": {"name": "r²SCAN+rVV10, with Löwdin's projections of the states", "program": "our DFT code", "known_error": "In our tests on 61 crystals, our DFT code and VASP agreed within 0.05 eV on a centre and 1 point on a share nine times in ten, but another choice of orbitals often changes a share by 10 to 60% of itself, and typically moves a centre by 0.1 eV, or by 0.3 for an early metal's d and 0.7 for a metal's p."}, "notes": ["Our DFT code projects the states on free atoms' orbitals, made orthogonal by Löwdin's method, and our own script averages over energy, so counts and shares are approximate.", "A shell's centre is the mean energy of the middle 80% of its filled states, over all its element's atoms, and its marks are the means around their 10% and 90% points. Its count includes its share of the bonds, so a formally empty shell has one too.", "Energies are from the valence-band top, and states are counted down to −12 eV, or −17 for Tl 6s, Tl 6p, Ce 5d, Se 4p and Cl 3p. A shell may have gaps between its marks, so its centre is a mean and needn't be a level. Weight in a distant band can pull a mark far out, and the centre too.", "The shares of the highest filled and the lowest empty state are means over any states that are degenerate with them. Those within 0.3 eV can differ, since a flatter band nearby can outweigh that state.", "The rest of the states lies in shells that aren't named, such as most elements' outer s, or in no orbital, as between the atoms. Most metals' empty p shells aren't projected on, so their neighbours' counts and shares take in part of that weight.", "The d shell of Ce is wide enough to take in part of the neighbours' states, so its weight in the filled states can be too high.", "These states are calculated without spin–orbit coupling, which would split Ce 4f, Se 4p and Tl 6p.", "The remaining notes are on the crystal's structure and ground state.", "Without spin–orbit coupling, a narrow gap in r²SCAN+rVV10 of a compound of Sb, Te, Hg or Tl can be too wide as well as too narrow."], "structure": {"cell": {"a": 5.563, "c": 15.539}, "sites": [["Tl", "4e", 0, 0, 0.3741], ["Ce", "2a", 0, 0, 0], ["Se", "4c", 0, 0.5, 0], ["Cl", "4e", 0, 0, 0.1713]], "relaxed_in": "r²SCAN+rVV10", "starting_structure": "a calculated one from the Alexandria database"}, "values": {"filled_shells": {"Tl 6s": {"electrons_per_atom": 1.9, "centre_eV": -4.23, "lower_mark_eV": -5.4, "upper_mark_eV": -1.1}, "Tl 6p": {"electrons_per_atom": 0.7, "centre_eV": null, "lower_mark_eV": null, "upper_mark_eV": -0.9}, "Ce 5d": {"electrons_per_atom": 2.1, "centre_eV": null, "lower_mark_eV": null, "upper_mark_eV": -1.4}, "Ce 4f": {"electrons_per_atom": 1.0, "centre_eV": -1.29, "lower_mark_eV": -2.6, "upper_mark_eV": -0.6}, "Se 4p": {"electrons_per_atom": 4.4, "centre_eV": -1.59, "lower_mark_eV": -3.5, "upper_mark_eV": -0.7}, "Cl 3p": {"electrons_per_atom": 5.4, "centre_eV": -2.74, "lower_mark_eV": -3.7, "upper_mark_eV": -1.9}}, "shares_within_0.3_eV_of_the_valence_band_top_percent": {"Se 4p": 91, "Ce 4f": 5, "Tl 6p": 2, "the rest": 1}, "shares_within_0.3_eV_of_the_conduction_band_bottom_percent": {"Ce 4f": 96, "Cl 3p": 1, "Se 4p": 1}, "shares_of_the_highest_filled_state_percent": {"Se 4p": 99, "the rest": 1}, "shares_of_the_lowest_empty_state_percent": {"Ce 4f": 99, "Tl 6p": 1}}, "ground_state": {"method": "r²SCAN+rVV10", "program": "our DFT code", "energy_above_hull_meV_per_atom": 139, "magnetic_order": "none"}, "notes_on_the_results": {"notes": ["Part of Tl 6p lies far down, among the s bands, which pull its lower mark down to −12.6 eV, and can pull its centre too, which comes out at −3.56 eV, so neither is given as a value.", "Part of Ce 5d lies far down, among the s bands, which pull its lower mark down to −12.7 eV, and can pull its centre too, which comes out at −3.92 eV, so neither is given as a value."]}, "run_times": {"this_property": ["Our DFT code, r²SCAN+rVV10 single point with density of states (7 atoms, 6×6×6 k-mesh, 11×11×11 k-mesh for the density of states): 17 s on 16 vCPUs (Intel Xeon)."]}}